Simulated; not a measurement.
{"formula": "Ni2Pt6B", "space_group": "Fm-3m", "property": "Bader charges", "method": {"name": "r²SCAN, with Bader's analysis of the density", "program": "our DFT code", "known_error": "In our tests on over 100 crystals, our DFT code's and VASP's mean charges of an element differed by 0.01 e in the median, and by about 0.3 e at most, in perchlorates, where our DFT code's match a calculation with all the electrons."}, "notes": ["A Bader charge is not an oxidation state: in a salt it's usually smaller, and in an alloy it also counts how the atoms share the space.", "Our own script averages the atoms' charges, and gives any maximum of the density on a bond between two like atoms of a non-metal or metalloid to those atoms.", "Electrons between the atoms, as in an electride, count as an atom's unless the density has a maximum there.", "The values leave out spin–orbit coupling.", "The remaining notes are on the crystal's structure and ground state.", "r²SCAN can give a metal moments that are too large, or that the real one lacks, and can choose the wrong order."], "caution": "The crystal's structure or ground state is in some doubt; see the notes after the results.", "structure": {"cell": {"a": 7.968}, "sites": [["Ni", "8c", 0.25, 0.25, 0.25], ["Pt", "24e", 0.2579, 0, 0], ["B", "4a", 0, 0, 0]], "relaxed_in": "r²SCAN", "starting_structure": "a calculated one from the Alexandria database"}, "values": {"mean_charges_e": {"Ni": 0.59, "Pt": -0.3, "B": 0.59}, "mean_basin_volumes_Å3": {"Ni": 10.9, "Pt": 16.7, "B": 4.4}}, "ground_state": {"method": "r²SCAN", "program": "our DFT code", "energy_above_hull_meV_per_atom": 97, "magnetic_order": "antiferromagnetic"}, "notes_on_the_results": {"notes": ["The remaining notes are on the crystal's structure and ground state.", "In its magnetic order, a distortion strains the crystal by up to 1.1%, which is averaged out in the structure that is given."]}, "run_times": {"this_property": ["Our DFT code, r²SCAN single point with Bader charges (18 atoms, 392 k-points, spin-polarised): 54 s on 16 vCPUs (AMD EPYC)."]}}